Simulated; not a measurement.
{"formula": "Y2P4O13", "space_group": "C222_1", "property": "large polarons", "method": {"name": "r²SCAN, by Fröhlich's model and Feynman's solution of it, from the band masses, the Born charges and the vibrations at Γ", "program": "dft", "known_error": "In our tests on six simple semiconductors and halides, the electrons' coupling lay within 20% of the value that follows from measurements in five (listed by Devreese, arXiv:cond-mat/0004497) and was half of it in CuCl (whose measured phonon we took from memory), and holes, edges of d or f bands and compounds of Pb, Bi or Po weren't tested."}, "notes": ["Masses are in electron masses, at the polar phonons' energy from each band edge, and α is the Fröhlich coupling. The model leaves out short-range forces, which can trap a carrier whatever its α.", "The remaining notes are on the crystal's structure and ground state.", "The gap in r²SCAN is typically 20 to 30% too narrow, by our tests."], "caution": "The crystal's structure or ground state is in some doubt; see the notes after the results.", "structure": {"cell": {"a": 7.041, "b": 17.35, "c": 8.588}, "sites": [["Y", "8c", 0.2502, 0.1465, 0.1467], ["P", "8c", 0.2138, 0.4359, 0.2737], ["P", "8c", 0.2407, 0.1594, 0.5008], ["O", "4b", 0, 0.4109, 0.25], ["O", "8c", 0.0789, 0.3518, 0.9032], ["O", "8c", 0.0787, 0.1574, 0.3828], ["O", "8c", 0.2044, 0.0837, 0.6062], ["O", "8c", 0.2092, 0.1162, 0.8962], ["O", "8c", 0.2336, 0.4797, 0.7017], ["O", "8c", 0.244, 0.2278, 0.6067]], "relaxed_in": "r²SCAN", "starting_structure": "a calculated one from the Materials Project"}, "values": {"electron_frohlich_coupling": 2.59, "electron_polaron_binding_meV": 181, "electron_polaron_mass_m_e": 0.97, "hole_frohlich_coupling": 8.05, "hole_polaron_binding_meV": null, "hole_polaron_mass_m_e": null, "mean_longitudinal_polar_phonon_meV": 68}, "ground_state": {"method": "r²SCAN", "program": "dft", "energy_above_hull_meV_per_atom": 7, "magnetic_order": "none"}, "notes_on_the_results": {"notes": ["ε∞ is 2.62 and ε₀ is 6.61, and 1/ε∞ − 1/ε₀, as a mean over directions, is 0.230. The longitudinal polar modes that screen most lie between 34 and 160 meV. One mean stands for them only roughly.", "Electrons, at Γ: the conductivity mass is 0.57, and α uses ⟨√m⟩² = 0.56. Summed over the polar modes, α is 2.59, and with a mean phonon of 68 meV the length √(ħ/2mω) is 10.0 Å. The polaron is bound by 181 meV, and its mass is 0.97.", "Holes, at Γ: the conductivity mass is 5.0, and α uses ⟨√m⟩² = 5.7. Summed over the polar modes, α is 8.05, and with a mean phonon of 69 meV the length √(ħ/2mω) is 3.1 Å. The polaron is bound by 675 meV, and its mass is 320. With the band's anisotropy, the coupling adds to the polaron's mass, to first order, as α = 11.89 would in a round band. By direction and band, the masses run from about 1.6 to 21 or more, so one mass stands for them only roughly. The polaron's binding and mass count as no value, since so strongly coupled a carrier may well trap itself and hop, which a large polaron's model doesn't describe. Many carriers would lie further from the edge than the band was followed, so the conductivity mass and the polaron's mass are rough.", "Each band within 0.12 eV of an edge is calculated out to 0.4 Å⁻¹ from it, and interpolated smoothly between the calculated directions. The conductivity mass is from the carriers' mean squared speed in those bands, by Boltzmann's weights. Their kT is set to two fifths of the phonons' energy, so that a parabolic band's current would be carried at that energy.", "For the coupling and the range of masses, a band is taken as a parabola in each direction, which understates α and the polaron's mass where it flattens further out. Where it doesn't reach the phonons' energy, the parabola is fitted where it comes nearest to that, and is rough. In the coupling, a split-off band counts by its Boltzmann factor at 300 K, or is left out if it's over 0.04 eV away and flat in some direction. A polaron's mass is the conductivity mass times the factor that Feynman's whole solution gives for the ellipsoid that best fits its band.", "The remaining notes are on the crystal's structure and ground state.", "Learned potentials relaxed some other structures of this formula and put them higher, and DFT didn't calculate them, so one may still be lower."]}, "run_times": {"this_property": ["r²SCAN DFPT Γ-point phonons, permittivity and Born charges with their ground state (38 atoms, 24 k-points, further k-points of its own for the field's response): 3.6 min on 16 vCPUs (AMD EPYC).", "r²SCAN single point with band energies (38 atoms, 24 k-points, bands at 56 k-points): 38 s on 16 vCPUs (AMD EPYC).", "Together these used 68 vCPU-minutes."]}}